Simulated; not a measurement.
{"material": "amorphous C₉₅Si₅ at 3.284 g/cm³", "nominal_atomic_percent": {"C": 95.0, "Si": 5.0}, "how_its_cells_were_made": "Learned potentials (NEPs) cooled 6 melts of about 100 atoms (starting temperature 5400 to 6400 K) at 54 to 750 K/ps, at the stated density. Of several coolings of each, the amorphous one of lowest energy was annealed by the learned potential PET-MAD. The amorphous ones were 5 from NEP89. VASP, in r²SCAN+rVV10 without spin, then relaxed each glass's atoms at 0 K. Springs hindered gas molecules from forming while it was hot. The density is an input. So fast a quench leaves far more dangling bonds than a real film has, and the composition may really crystallise or unmix.", "remarks": ["Some of these results are doubtful; see the notes after them."], "cells": 5, "density": {"method": "It's an input.", "g_per_cm3": 3.28}, "pressure": {"method": "The static pressure at that density, in r²SCAN+rVV10 by our DFT code.", "known_error": "It was within 1.5 GPa of VASP's in 19 films. It depends on the quench, and isn't a prediction of a deposited film's stress.", "gpa": 7.4}, "thermal_conductivity": {"method": "Calculated by the harmonic theory of Allen and Feldman, in r²SCAN+rVV10 without spin, by our plane-wave PAW DFT code. That relaxed each cell's atoms again at its volume, to 0.003 eV/Å, and found its force constants by perturbation theory, at 500 eV and the k-point (¼, ¼, ¼). They were interpolated to 4×4×4 wavevectors, with the long-ranged forces of the Born charges. Those forces are left out in cells 1, 2, 3 and 4, where the filled and empty levels at that k-point, which may be a defect's, lie within 0.5 eV, and the levels there are smeared by 0.05 eV. A mode's diffusivity sums its couplings to the others by the heat flux, and we gave that sum's delta function a Gaussian's standard deviation of 2.9 to 3 meV, which is four spacings of the lower half of the modes. The modes have Bose–Einstein statistics, and the structure is frozen at every temperature. Anharmonicity, the long free paths of sound waves, any electrons' heat and a film's interfaces are left out.", "known_error": "It failed its check, and can read far too low. For 17 films of silicon nitride, silicon and carbon at room temperature, it gave a median 0.7 of the measured value, and 0.4 to 1.0 for eight in ten. It told them apart no better than one constant does. Hydrogenated silicon came out at a third of the measured value, and a bulk diamond-like carbon at under a tenth. Three carbon films read 0.8 to 1.5 at room temperature, and 0.4 to 0.9 at 100 K.", "numerical_tests": "In tests on ten networks' cells, more k-points moved the value at 300 K by 1% or less, and the Born charges' forces by up to 3%. Twice the atoms raised silicon's by 11%. VASP's force constants, with our own sum, agreed within about 1% in one cell.", "cautions": ["Some of these results are doubtful; see the notes after them."], "at_300_k_w_per_m_k": 2.11, "its_standard_error_over_the_cells": 0.03, "by_cell_at_300_k_w_per_m_k": {"1": 2.17, "2": 1.99, "3": 2.18, "4": 2.09, "5": 2.1}, "thermal_diffusivity_at_300_k_mm2_per_s": 1.02, "by_temperature_w_per_m_k": {"100 K": 0.427, "150 K": 0.851, "200 K": 1.3, "250 K": 1.73, "300 K": 2.11, "400 K": 2.68, "500 K": 3.07, "600 K": 3.33}, "notes_on_the_results": {"cautions": ["In every cell, halving or doubling the Gaussian changes the value at 300 K by 12 to 21%.", "In every cell, halving or doubling the Gaussian changes the value at 100 K by 40 to 56%."]}}, "minimum_thermal_conductivity": {"method": "Cahill and Pohl's formula, for comparison, with the speeds of sound from Voigt's averages of VASP's r²SCAN+rVV10 elastic constants. For those a learned potential proposed how the ions follow a strain.", "known_error": "For 17 films, the value at 300 K was a median 0.75 of the measured one, and 0.55 to 1.5 for eight in ten. It told them apart no better than one constant does.", "longitudinal_and_transverse_speeds_km_per_s": [15.5, 9.91], "at_300_k_w_per_m_k": 1.8, "at_high_temperature_w_per_m_k": 5.7}, "thermodynamics": {"method": "Our harmonic sums over the same r²SCAN+rVV10 modes of our DFT code, at constant volume.", "known_error": "They weren't checked against measurements. They leave out anharmonicity, expansion, the glass transition and the configurational entropy.", "heat_capacity_j_per_g_k": {"100 K": 0.0574, "150 K": 0.16, "200 K": 0.302, "250 K": 0.465, "300 K": 0.631, "400 K": 0.931, "500 K": 1.17, "600 K": 1.34}, "vibrational_entropy_at_300_k_j_per_k_and_mole_of_atoms": 3.97, "zero_point_energy_mev_per_atom": 165.0}, "vibrations": {"method": "Our sums over the same harmonic r²SCAN+rVV10 modes and Allen–Feldman diffusivities of our DFT code, with the cells pooled. A participation ratio is 1 where all atoms share a mode's energy equally.", "known_error": "They weren't checked against measurements. In four cells of various glasses, VASP's wavenumbers agreed within about 5 cm⁻¹ (root mean square). So small a cell describes the lowest band poorly, and overstates a localised mode's participation ratio.", "columns": ["per cent of the modes", "their mean diffusivity in mm²/s", "per cent of the conductivity at 300 K", "their mean participation ratio at Γ", "per cent of the infrared intensity at Γ, by the Born charges of cell 5"], "by_wavenumber_per_cm": {"0 to 100": [0.1, 5.581, 2.4, null, 0.0], "100 to 200": [0.8, 3.988, 9.1, 0.03, 0.4], "200 to 300": [2.4, 2.342, 15.2, 0.12, 16.5], "300 to 400": [4.6, 1.283, 14.2, 0.25, 5.9], "400 to 500": [6.0, 1.093, 13.6, 0.39, 8.3], "500 to 600": [7.6, 0.962, 12.9, 0.5, 8.2], "600 to 700": [8.9, 0.892, 11.4, 0.54, 7.0], "700 to 800": [9.3, 0.802, 8.5, 0.52, 10.0], "800 to 900": [9.8, 0.677, 5.9, 0.5, 8.3], "900 to 1000": [10.1, 0.513, 3.5, 0.46, 7.0], "1000 to 1100": [10.7, 0.354, 1.9, 0.42, 4.7], "1100 to 1200": [10.8, 0.22, 0.9, 0.37, 5.8], "1200 to 1300": [9.4, 0.127, 0.3, 0.27, 5.4], "1300 to 1400": [5.2, 0.061, 0.1, 0.16, 5.9], "1400 to 1500": [2.7, 0.015, 0.0, 0.05, 6.5], "1500 to 1600": [1.0, 0.006, 0.0, 0.03, 0.0], "1600 to 1700": [0.5, 0.001, 0.0, 0.03, 0.0], "1800 to 1900": [0.1, 0.0, 0.0, 0.02, 0.0]}}, "notes_on_the_results": {"remarks": ["1 of the 6 melts ended with crystallites or stacked layers, and is left out."]}, "run_times": ["r²SCAN+rVV10 relaxation, perturbation theory and Allen–Feldman sums in our DFT code, 4 runs (100 atoms): 269 to 306 s each on 16 vCPUs (AMD EPYC).", "r²SCAN+rVV10 relaxation, perturbation theory with a field and Allen–Feldman sums in our DFT code (100 atoms): 379 s on 16 vCPUs (AMD EPYC)."]}